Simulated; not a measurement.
{"formula": "ZnAl2O4", "space_group": "Fd-3m", "property": "electric field gradients and quadrupole couplings", "method": {"name": "r²SCAN", "program": "dft", "known_error": "In our tests on 74 crystals, 83 quadrupole couplings of various elements lay typically 10% from the measured ones, and within 25% four times in five, though small ones can be far off."}, "notes": ["The gradients are for atoms at rest. Vzz is the tensor's principal value of largest size. A coupling is the size of eQVzz/h, for the isotope's tabulated quadrupole moment Q (Stone, IAEA, INDC(NDS)-0833, 2021).", "The remaining notes are on the crystal's structure and ground state.", "The gap in r²SCAN is typically 20 to 30% too narrow, by our tests."], "values": {"sites": {"Zn": {"Vzz_1e21_V_per_m2": 0.0}, "Al": {"Vzz_1e21_V_per_m2": -0.88, "asymmetry": 0.0, "Vzz_axis": "along ⟨111⟩", "isotope": "27Al", "quadrupole_coupling_size_MHz": 3.12, "highest_NQR_line_MHz": 0.936}, "O": {"Vzz_1e21_V_per_m2": 1.57, "asymmetry": 0.0, "isotope": "17O", "quadrupole_coupling_size_MHz": 0.974, "highest_NQR_line_MHz": 0.292}}}, "structure": {"origin_choice": 2, "cell": {"a": 8.079}, "sites": [["Zn", "8a", 0.125, 0.125, 0.125], ["Al", "16d", 0.5, 0.5, 0.5], ["O", "32e", 0.2641, 0.2641, 0.2641]], "relaxed_in": "r²SCAN", "starting_structure": "a measured one from the Crystallography Open Database"}, "ground_state": {"method": "r²SCAN", "program": "dft", "energy_above_hull_meV_per_atom": 0, "magnetic_order": "none"}, "notes_on_the_results": {"notes": ["By Löwdin's projections, Al's p orbital along the axis of Vzz holds 0.42 electrons, and the two across it 0.43 each on average. These counts move charge from anions to cations, so they compare only between sites with like neighbours, and to about 0.03 electron. So small an imbalance says little about the gradient."]}, "run_times": {"this_property": ["r²SCAN single point with electric field gradients (14 atoms, 7×7×7 k-mesh): 5 s on 4 vCPUs (AMD EPYC).", "r²SCAN single point (14 atoms, 7×7×7 k-mesh): 3 s on 4 vCPUs (AMD EPYC).", "Together these used 32 vCPU-seconds."]}}